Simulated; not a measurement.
{"formula": "Rb3Pa2O5F2", "space_group": "I4/mmm", "property": "relaxed structure and formation energy", "method": {"name": "r²SCAN", "program": "dft", "known_error": "On compounds of Pa to Cm in our tests, with or without rVV10, it missed over 50 measured formation enthalpies by 0.07 to 0.08 eV per atom and 147 volumes by 2.2% on average. Its competing phases and elements may have used any of our builds. Put on one zero, their energies agreed within 0.13 meV per atom in nine of ten, but about one magnetic run in fifty ended in another state."}, "notes": ["A learned potential took the relaxation's first steps, and DFT finished it. No distortion of lower symmetry was looked for, except any that an order of spins or orbitals brings, so the crystal may be unstable against one.", "The values with spin–orbit coupling rest on a further run, with no atom moved and the spins started along c. All the others leave it out. With Pa to Cm we haven't tested the coupling's effect on the formation energy against measurement, and it can differ much between functionals and between programs.", "The hull is built from a list of measured and predicted phases of these elements, in the same method. Most of those were relaxed by a learned potential and then loosely by DFT, which in a few left the potential's cell as it was.", "In our tests the cohesive energies of Th to Cm missed by up to 1 eV per atom.", "A label such as Rb1 counts that element's sites, in the structure's order.", "The formation energy is relative to bcc Rb, tetragonal Pa, O₂ molecules and F₂ molecules.", "Our list of phases has no other structure of this formula, so none was compared.", "Few compounds of Pa have been made, so a missing competing phase is likelier than usual.", "A partly filled 5f shell has several states in r²SCAN, and a calculation can end in one that is up to 0.1 eV per atom above the lowest, with another gap and another ranking of the magnetic orders.", "The moments on protactinium are the spins alone, without the orbital moment, which opposes the spin and is usually as large or larger. The real moments on protactinium, and their order, may be quite different, or they may vanish.", "Protactinium has no stable isotope, so this crystal is radioactive.", "r²SCAN can give a metal moments that are too large, or that the real one lacks, and can choose the wrong order."], "caution": "Some of these results are doubtful; see the notes after them.", "structure": {"cell": {"a": 4.394, "c": 23.555}, "sites": [["Rb", "2a", 0, 0, 0], ["Rb", "4e", 0, 0, 0.1875], ["Pa", "4e", 0, 0, 0.4067], ["O", "2b", 0, 0, 0.5], ["O", "8g", 0, 0.5, 0.0992], ["F", "4e", 0, 0, 0.3065]], "relaxed_in": "r²SCAN", "before_relaxation": {"source": "a calculated one from the Alexandria database", "space_group": "I4/mmm", "cell": {"a": 4.422, "c": 23.807}, "sites": [["Rb", "2a", 0, 0, 0], ["Rb", "4e", 0, 0, 0.1873], ["Pa", "4e", 0, 0, 0.4072], ["O", "2b", 0, 0, 0.5], ["O", "8g", 0, 0.5, 0.0985], ["F", "4e", 0, 0, 0.3072]]}}, "values": {"formation_energy_eV_per_atom": -3.268, "energy_above_hull_meV_per_atom": 45, "cohesive_energy_eV_per_atom": 5.85, "band_gap_eV": 0.0, "states_at_fermi_level_per_eV_per_atom": 0.88, "unenhanced_sommerfeld_coefficient_mJ_per_K2_per_mol_of_atoms": 2.08, "density_g_per_cm3": 6.11, "volume_Å3_per_atom": 18.95, "magnetic_order": "ferromagnetic", "kind_of_order_is_decided_in_this_method": false, "net_moment_μB_per_formula_unit": 1.0, "formation_energy_with_spin_orbit_eV_per_atom": -3.279, "band_gap_with_spin_orbit_eV": 0.0, "states_at_fermi_level_with_spin_orbit_per_eV_per_atom": 0.84, "dimensions_of_bonding": 3, "is_polar": false, "nearest_neighbours_Å": {"Pa–O": 2.2, "Pa–F": 2.36, "Rb–F": 2.8, "Rb–O": 3.03}, "neighbours": {"Rb1": "12 O (4 at 3.11 and 8 at 3.21 Å) [RbO₁₂ cuboctahedron]", "Rb2": "5 F (1 at 2.80 and 4 at 3.11 Å) and 4 O at 3.03 Å", "Pa": "5 O at 2.20 Å and 1 F at 2.36 Å [PaO₅F octahedron, angles 86 to 94°]", "O1": "2 Pa at 2.20 Å (180° apart) and 4 Rb at 3.11 Å", "O2": "2 Pa at 2.20 Å (173° apart) and 4 Rb (2 at 3.03 and 2 at 3.21 Å)", "F": "1 Pa at 2.36 Å and 5 Rb (1 at 2.80 and 4 at 3.11 Å)"}, "shortest_distances_of_other_pairs_Å": {"Rb–Pa": 3.8}, "lowest_mixture_of_other_formulas": [{"formula": "RbPaO3", "space_group": "Pm-3m", "share_of_atoms": 0.417, "formation_energy_eV_per_atom": -3.357, "structure_is_from": "the Materials Project"}, {"formula": "RbF", "space_group": "Fm-3m", "share_of_atoms": 0.333, "formation_energy_eV_per_atom": -2.87, "structure_is_from": "the Materials Project"}, {"formula": "PaO2", "space_group": "Fm-3m", "share_of_atoms": 0.25, "formation_energy_eV_per_atom": -3.833, "structure_is_from": "the Materials Project"}], "energy_above_that_mixture_meV_per_atom": 45}, "notes_on_the_results": {"notes": ["The states at the Fermi level are averaged over about 0.1 eV. Its bands overlap so little that this average may be what gives it most of them, so they and the Sommerfeld coefficient are only rough.", "Through its 5 O and 1 F, Pa shares corners with 5 Pa (Pa–O–Pa 173 to 180°). That count leaves out Rb.", "The magnetic order is undecided, since the lowest states are too close to rank with confidence.", "Any gap is under 0.05 eV, as the valence and conduction bands touch or nearly do. r²SCAN puts the filled 5f levels of protactinium too high and the empty ones too low, which can close a gap, and then makes its magnetic order unreliable. Such salts are usually insulators, so the real crystal may well have a gap."]}, "run_times": {"relaxation_and_ground_state": ["The learned potential PET-MAD, first guess at the structure, which DFT may not use (12 atoms): 10 s on 4 vCPUs (AMD EPYC).", "r²SCAN single point, 10 runs (12 atoms): from 12 s (128 k-points, light settings) to 37 s (100 k-points, spin-polarised, light settings) on 4 vCPUs (Intel Xeon), summing to 3.9 min.", "r²SCAN single point, 8 runs (spin-polarised): from 13 s (24 atoms, 64 k-points, light settings) to 35 s (24 atoms, 256 k-points) on 16 vCPUs (Intel Xeon), summing to 2.9 min.", "r²SCAN relaxation (12 atoms, 243 k-points, spin-polarised, 7 steps): 23 s on 16 vCPUs (Intel Xeon).", "r²SCAN single point with band energies, 6 runs (12 atoms, 512 k-points, spin-polarised): from 7 s (bands at 12 k-points) to 35 s (bands at 127 k-points) on 16 vCPUs, summing to 2.4 min.", "r²SCAN single point with density of states (12 atoms, 147 k-points, 1,176-point k-mesh for the density of states, spin-polarised): 22 s on 16 vCPUs (Intel Xeon).", "r²SCAN+SOC single point with density of states (12 atoms, 147 k-points, 1,176-point k-mesh for the density of states): 61 s on 16 vCPUs (Intel Xeon).", "Together these used 2.1 vCPU-hours."]}}